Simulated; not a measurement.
{"formula": "Na2LiInP2", "space_group": "Ibam", "property": "spin–orbit splittings at the band edges", "method": {"name": "r²SCAN with spin–orbit coupling", "program": "dft", "known_error": "In our tests on 11 semiconductors with no atom heavier than tellurium, r²SCAN's split-off energies were typically 5% under the measured ones (in Carrier and Wei, arXiv:cond-mat/0403409), while its gaps are usually too narrow, and its spin splittings have had only one test against measurement (Sakano et al., arXiv:1205.3005)."}, "notes": ["The bands, and so the gap, were made self-consistent with spin–orbit coupling, with no atom moved.", "The crystal has an inversion, which with time reversal keeps every level twofold, so no band's spins are split.", "Coordinates of k are in the reciprocal axes of the conventional cell.", "The remaining notes are on the crystal's structure and ground state.", "The gap in r²SCAN is typically 20 to 30% too narrow, by our tests."], "caution": "The crystal's structure or ground state is in some doubt; see the notes after the results.", "values": {"r²SCAN_gap_without_the_coupling_eV": 1.39, "r²SCAN_gap_with_the_coupling_eV": 1.39, "valence_top_at": "Γ", "conduction_bottom_at": "zone-boundary point k = (0, 1, 0)", "valence_spin_splitting_meV": 0, "valence_spin_splitting_coefficient_α_eV_Å": 0, "conduction_spin_splitting_meV": 0, "conduction_spin_splitting_coefficient_α_eV_Å": 0}, "structure": {"cell": {"a": 5.857, "b": 13.812, "c": 6.29}, "sites": [["Na", "8j", 0.2348, 0.1807, 0], ["Li", "4a", 0, 0, 0.25], ["In", "4b", 0.5, 0, 0.25], ["P", "8j", 0.2456, 0.3912, 0]], "relaxed_in": "r²SCAN", "starting_structure": "a calculated one, made by putting other elements into a structure from the Materials Project or the Crystallography Open Database and relaxing it with the learned potential PET-OMat"}, "ground_state": {"method": "r²SCAN", "program": "dft", "energy_above_hull_meV_per_atom": 28, "magnetic_order": "none"}, "notes_on_the_results": {"notes": ["Without the coupling, neither edge is a threefold level that lies clear of the other bands, so no split-off energy is given.", "The remaining notes are on the crystal's structure and ground state.", "The crystal lies 28 meV per atom above another structure of this formula, one built by analogy with a form of Na₂LiAlP₂, in space group Cmce."]}, "run_times": {"this_property": ["r²SCAN+SOC single point with band energies (12 atoms, 32 k-points, with a search for the band edges over many further k-points): 10 s on 16 vCPUs (Intel Xeon)."]}}